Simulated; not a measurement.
{"reaction": "PH2(NEt2) → PH + HNEt2", "what": "Reductive elimination of H–NEt2 from (diethylamino)phosphine, in the gas", "ligands": {"NEt2": "diethylamido"}, "about": "Each species is calculated as one uncharged molecule in vacuum, in its lowest form found, whatever its form in a real solid, liquid or vapour. Molecules are chosen to fill series, and some have never been made.", "series": ["Reductive elimination of H–NEt2 from MH2(NEt2), in the gas", "Reductive elimination of H–X from PH2X, in the gas"], "method": {"program": "The DFT code, in Gaussian basis sets, with all electrons and scalar relativity (X2C).", "structures": "Shapes, conformers and spins were searched with the learned potential OrbMol-v2. The lowest few of each spin were then relaxed in PBE0-D3(BJ), which also gave the harmonic vibrations. That used x2c-TZVPPall on C and H, and the energies' basis on other atoms.", "energies": "Single points on those structures, each with a search for lower electronic states, in x2c-TZVPPall (quadruple zeta from K on) with added diffuse functions, and with no counterpoise correction. Open shells are unrestricted, and so is a singlet where that lowers it. Each species has the spin that is lowest in ωB97M-V, which is the main method. ωB97M(2) is a double hybrid.", "CCSD(T)": "On restricted Hartree–Fock orbitals, in x2c-TZVPPall, plus MP2's change on going to x2c-QZVPPall with added diffuse functions. Hf to Hg instead have cc-pwCVTZ-PP and cc-pwCVQZ-PP, with core potentials. The valence is correlated, with any shells just under it, and the rest is frozen. It isn't extrapolated to a complete basis.", "thermal_terms": "An ideal gas at 1 bar, of rigid rotors with PBE0-D3(BJ)'s unscaled harmonic vibrations. The entropy of modes under about 100 cm⁻¹ is damped by Grimme's formula. Only one conformer counts, so entropies and free energies of floppy molecules are rough. All the methods share these terms, and the spin–orbit shift.", "charges_and_bond_orders": "Intrinsic charges and spin populations come from the DFT code's own form of intrinsic atomic orbitals, and bond orders are Wiberg–Mayer indices in similar orbitals.", "spin_orbit_coupling": "Only degenerate radicals' first-order lowering is counted, from their PBE0 orbitals, or for a free atom from the DFT code's built-in PBE atom."}, "check_against_measurements": "This reaction counts as unchecked, as the check had too few cases like it. On 16 measured enthalpies of reductive elimination (of H2, CH4, SiH4 or a halogen, mostly from groups 13 and 14), ωB97M-V is off by a mean of 11 kJ/mol (3.7%), and passes the marks that were set beforehand.", "check_of_the_search": "Of 139 random reactions that were searched again, with 2.5 times the effort and other random starts, 0 of 263 species and 2 of 32 saddles came out over 4 kJ/mol lower. The largest fall in a barrier was 41 kJ/mol (13%). The reaction enthalpies moved by a mean of 0.1 kJ/mol (0.04%). That leaves out 1 whose repeat hadn't ended.", "products_less_reactants": {"enthalpy_at_298_K_kJ_per_mol": {"ωB97M-V": 211.7, "PBE0-D3(BJ)": 200.5, "r²SCAN-D4": 194.0, "ωB97M(2)": 205.9, "CCSD(T)": 196.1}, "agreement": "The 5 values agree on its sign. They span 18 kJ/mol, or 8% of ωB97M-V's.", "its_parts_kJ_per_mol": {"ωB97M-V electronic energy": 213.9, "spin–orbit shift": 0.0, "PBE0-D3(BJ) zero-point energy": -6.5, "heating to 298 K": 4.3}, "PBE0-D3(BJ)_entropy_at_298_K_J_per_mol_K": 152, "ωB97M-V_Gibbs_energy_at_1_bar_kJ_per_mol": {"298 K": 166, "500 K": 135, "700 K": 104}, "D3(BJ)_dispersion's_part_of_PBE0's_value_kJ_per_mol": 13.4}, "barrier": {"path": "One step, in the reactant's spin, in which a hydrogen moves from the centre to the ligand, which leaves. No other mechanism was searched, and one may be faster. No saddle in the product's spin was searched, nor the crossing to it, so the real rate may be higher or lower by powers of ten.", "search": "It's the lowest found in 32 tries with the learned potential OrbMol-v2, refined in PBE0-D3(BJ). Only the potential's own saddle, which lies close by, was followed downhill to both sides.", "check_against_measurements": "This reaction counts as unchecked, as the check had too few cases like it. A check on 9 measured activation energies (of β-hydride elimination from alkyls of B, Al and Ga, and of the decay of SiH4, Si2H6 and GeH4) missed its marks, as only 5 gave a saddle in PBE0. With ωB97M-V added for such saddles, 9 of the same cases give one, and ωB97M-V is off by a mean of 10 kJ/mol (6.3%), and most on Si2H6, whose saddle lies under its products. Its changes between like molecules are 83% off, and too few are clear for a verdict.", "notes": ["The saddle is a singlet, and leads to products of that spin or to their complex. Reaching the triplet product needs a change of spin, and a saddle in that spin may lie lower."], "from_the_separate_reactants_to_the_saddle_without_tunnelling": {"enthalpy_at_298_K_kJ_per_mol": {"ωB97M-V": 213.1, "PBE0-D3(BJ)": 203.3, "r²SCAN-D4": 197.2, "ωB97M(2)": 212.3, "CCSD(T)": 209.8}, "agreement": "The 5 values agree on its sign. They span 16 kJ/mol, or 7% of ωB97M-V's.", "its_parts_kJ_per_mol": {"ωB97M-V electronic energy": 220.8, "spin–orbit shift": 0.0, "PBE0-D3(BJ) zero-point energy": -7.4, "heating to 298 K": -0.4}, "PBE0-D3(BJ)_entropy_at_298_K_J_per_mol_K": -3, "ωB97M-V_Gibbs_energy_at_1_bar_kJ_per_mol": {"298 K": 214, "500 K": 214, "700 K": 214}, "D3(BJ)_dispersion's_part_of_PBE0's_value_kJ_per_mol": -0.5}, "saddle_in_PBE0-D3(BJ)": {"imaginary_wavenumber_cm⁻¹": 1519, "breaking": [{"bond": "P–H", "length_Å": 1.57, "order": 0.57}, {"bond": "P–N", "length_Å": 1.9, "order": 0.89}], "forming": [{"bond": "N–H", "length_Å": 1.319, "order": 0.36}], "moving_hydrogen's_intrinsic_charge_e": 0.22, "centre's_intrinsic_charge_e": -0.1, "atoms_Å": "P 0.000 0.000 0.000; H -0.034 -0.511 -1.327; H -0.958 1.135 -0.509; C -2.664 -2.036 -0.169; C -2.684 -0.638 -0.756; N -1.873 0.319 -0.022; C -2.290 0.681 1.318; C -3.666 1.314 1.371; H -1.636 -2.384 -0.041; H -3.159 -2.073 0.803; H -3.178 -2.733 -0.833; H -2.307 -0.654 -1.781; H -3.707 -0.254 -0.807; H -2.236 -0.192 1.983; H -1.543 1.390 1.692; H -4.452 0.608 1.097; H -3.726 2.172 0.700; H -3.875 1.657 2.385"}}, "rates": {"method": "Transition-state theory for this one path, with no tunnelling or recrossing. It's capped where the step or its reverse would outrun the collisions of hard spheres 5 Å across. No saddle in the product's spin was searched, nor the crossing to it, so the real rate may be higher or lower by powers of ten. It's the forward rate alone, in the high-pressure limit, so a small molecule at a reactor's pressure can be far slower, and a surface far faster. The rates aren't checked against measurements, and an error of 10 kJ/mol changes one 8-fold at 300 °C. The methods share their entropies, whose error can be tenfold too, and isn't in the spread.", "200 °C": {"log10_of_the_rate_per_s": {"ωB97M-V": -10.6, "PBE0-D3(BJ)": -9.6, "r²SCAN-D4": -8.9, "ωB97M(2)": -10.6, "CCSD(T)": -10.3}, "spread_across_methods_in_powers_of_ten": 1.8, "in_ωB97M-V": {"set_by": "the saddle", "ΔH_kJ_per_mol": 213, "log10_of_the_prefactor_of_exp(−ΔH/RT)_per_s": 12.8}}, "300 °C": {"log10_of_the_rate_per_s": {"ωB97M-V": -6.4, "PBE0-D3(BJ)": -5.6, "r²SCAN-D4": -5.0, "ωB97M(2)": -6.4, "CCSD(T)": -6.2}, "spread_across_methods_in_powers_of_ten": 1.4, "in_ωB97M-V": {"set_by": "the saddle", "ΔH_kJ_per_mol": 212, "log10_of_the_prefactor_of_exp(−ΔH/RT)_per_s": 12.9}}, "400 °C": {"log10_of_the_rate_per_s": {"ωB97M-V": -3.5, "PBE0-D3(BJ)": -2.7, "r²SCAN-D4": -2.3, "ωB97M(2)": -3.4, "CCSD(T)": -3.2}, "spread_across_methods_in_powers_of_ten": 1.2, "in_ωB97M-V": {"set_by": "the saddle", "ΔH_kJ_per_mol": 212, "log10_of_the_prefactor_of_exp(−ΔH/RT)_per_s": 12.9}}}, "species": [{"species": "PH2(NEt2)", "name": "(diethylamino)phosphine", "formula": "C4H12NP", "spin": "singlet", "starts_relaxed": {"by the learned potential": 32, "by DFT, until clearly higher": 3}, "in_PBE0-D3(BJ)": {"bonds_to_the_centre": [{"ligand": "H", "count": 1, "distances_Å": {"P–H": 1.435}, "bond_order": 0.93, "relaxed_force_constant_N_per_m": 294, "ligand's_intrinsic_charge_e": -0.06}, {"ligand": "H", "count": 1, "distances_Å": {"P–H": 1.419}, "bond_order": 0.95, "relaxed_force_constant_N_per_m": 324, "ligand's_intrinsic_charge_e": -0.03}, {"ligand": "NEt2", "count": 1, "distances_Å": {"P–N": 1.7}, "bond_order": 0.96, "relaxed_force_constant_N_per_m": 368, "ligand's_intrinsic_charge_e": -0.25}], "angles_degrees": {"H–P–H": [92], "H–P–N": [100, 103]}, "centre's_charge_e": {"intrinsic": 0.34, "Bader": 1.74}, "dipole_moment_D": 1.5, "highest_filled_level_eV": -6.51, "orbital_gap_eV": 6.28, "zero_point_energy_kJ_per_mol": 413.1, "entropy_at_298_K_J_per_mol_K": 377, "strongest_harmonic_infrared_bands_[cm⁻¹,km/mol]": [[1233, 62], [2281, 115], [2392, 78], [3123, 57], [3132, 50]], "atoms_Å": "P 0.000 0.000 0.000; H -0.800 0.933 -0.742; H 0.952 -0.099 -1.048; C -0.513 -1.887 -2.649; C -1.478 -1.784 -1.486; N -0.835 -1.464 -0.223; C -1.536 -1.953 0.956; C -2.885 -1.302 1.222; H -0.058 -0.924 -2.883; H 0.285 -2.597 -2.426; H -1.043 -2.227 -3.540; H -2.265 -1.055 -1.730; H -1.978 -2.750 -1.355; H -0.881 -1.802 1.817; H -1.663 -3.036 0.842; H -3.575 -1.454 0.390; H -3.345 -1.724 2.117; H -2.772 -0.227 1.377"}}, {"species": "PH", "name": "phosphorus monohydride", "formula": "HP", "spin": "triplet", "⟨S²⟩_in_ωB97M-V": 2.004, "spins_tried": ["singlet", "triplet"], "starts_relaxed": {"by the learned potential": 18, "by DFT, until clearly higher": 2}, "in_PBE0-D3(BJ)": {"bonds_to_the_centre": [{"ligand": "H", "count": 1, "distances_Å": {"P–H": 1.427}, "bond_order": 1.0, "relaxed_force_constant_N_per_m": 323, "ligand's_intrinsic_charge_e": 0.02}], "centre's_charge_e": {"intrinsic": -0.02, "Bader": 0.52}, "centre's_intrinsic_spin_population": 2.04, "dipole_moment_D": 0.44, "highest_filled_level_eV": -7.4, "orbital_gap_eV": 4.52, "zero_point_energy_kJ_per_mol": 14.2, "entropy_at_298_K_J_per_mol_K": 196, "strongest_harmonic_infrared_bands_[cm⁻¹,km/mol]": [[2372, 63]], "atoms_Å": "P 0.000 0.000 0.000; H -0.622 0.498 1.184"}}, {"species": "HNEt2", "name": "diethylamine", "formula": "C4H11N", "smiles": "CCNCC", "spin": "singlet"}], "run_times": ["search over shapes, conformers and spins, with the learned potential OrbMol-v2, 3 runs (2 to 18 atoms): 26 to 100 s each on 4 vCPUs (AMD EPYC).", "PBE0-D3(BJ) relaxations and vibrations, in the DFT code (18 atoms): 115 s on 8 vCPUs (AMD EPYC).", "single points in four functionals, with PBE0's charges and bond orders, in the DFT code, 2 runs (18 atoms): 53 to 79 s each on 8 vCPUs (AMD EPYC).", "PBE0-D3(BJ) relaxations and vibrations, in the DFT code, 2 runs (2 to 16 atoms): 7 to 40 s each on 4 vCPUs (AMD EPYC).", "single points in four functionals, with PBE0's charges and bond orders, in the DFT code, 2 runs (2 to 16 atoms): 8 to 66 s each on 4 vCPUs (AMD EPYC).", "CCSD(T) in a triple-zeta basis, and MP2 in a quadruple-zeta one, in the DFT code, 3 runs (16 to 18 atoms): 30 to 151 s each on 16 vCPUs (AMD EPYC, Intel Xeon).", "CCSD(T) in a triple-zeta basis, and MP2 in a quadruple-zeta one, in the DFT code (2 atoms): 4 s on 4 vCPUs (AMD EPYC).", "search for the saddle point, with the learned potential OrbMol-v2 (18 atoms): 157 s on 4 vCPUs (AMD EPYC).", "PBE0-D3(BJ) saddle search and vibrations, in the DFT code (18 atoms): 72 s on 8 vCPUs (AMD EPYC)."]}